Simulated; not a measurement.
{"formula": "K2Mo2O3(O2)4·4H2O", "space_group": "P-1", "property": "band gap", "method": {"name": "HSE06, without phonons or spin–orbit coupling, but for the values that name the coupling", "program": "dft"}, "notes": ["HSE06's band edges were sought on its k-mesh, at points where the ground state's bands lie at or near their edges, and where its own levels pointed to a narrower gap. So a place that symmetry doesn't fix is usually taken from those bands, and is only rough.", "Coordinates of k are in the reciprocal axes of the conventional cell."], "values": {"band_gap_eV": 4.06, "gap_type": "direct", "valence_top_at": "near k = (0.33, 0, −0.33)", "conduction_bottom_at": "near k = (0.33, 0, −0.33)", "least_direct_gap_eV": 4.06, "band_gap_with_spin_orbit_eV": 4.06}, "structure": {"cell": {"a": 6.277, "b": 9.724, "c": 11.197, "alpha": 77.85, "beta": 80.02, "gamma": 73.05}, "sites": [["K", "2i", 0.2182, 0.1185, 0.3657], ["K", "2i", 0.2508, 0.2365, 0.0059], ["Mo", "2i", 0.1496, 0.0286, 0.7714], ["Mo", "2i", 0.1931, 0.6056, 0.2104], ["O", "2i", 0.0116, 0.4926, 0.8293], ["O", "2i", 0.0335, 0.2165, 0.8239], ["O", "2i", 0.0545, 0.1206, 0.6104], ["O", "2i", 0.0619, 0.0498, 0.1654], ["O", "2i", 0.1558, 0.5726, 0.367], ["O", "2i", 0.1617, 0.6499, 0.6064], ["O", "2i", 0.2044, 0.9743, 0.6095], ["O", "2i", 0.217, 0.4145, 0.173], ["O", "2i", 0.2383, 0.6481, 0.9832], ["O", "2i", 0.3433, 0.9779, 0.902], ["O", "2i", 0.4086, 0.8664, 0.824], ["O", "2i", 0.4153, 0.7194, 0.171], ["O", "2i", 0.4322, 0.2881, 0.4503], ["O", "2i", 0.4533, 0.1317, 0.6769], ["O", "2i", 0.4804, 0.4369, 0.8204], ["H", "2i", 0.1462, 0.5745, 0.6775], ["H", "2i", 0.1425, 0.6156, 0.5347], ["H", "2i", 0.2984, 0.7264, 0.932], ["H", "2i", 0.3045, 0.5638, 0.9427], ["H", "2i", 0.3278, 0.3839, 0.4366], ["H", "2i", 0.4189, 0.6936, 0.5753], ["H", "2i", 0.4319, 0.1953, 0.5959], ["H", "2i", 0.4961, 0.1875, 0.7273]], "relaxed_in": "r²SCAN", "starting_structure": "a calculated one from the Materials Project"}, "ground_state": {"method": "r²SCAN", "program": "dft", "energy_above_hull_meV_per_atom": 109, "band_gap_eV": 2.83, "magnetic_order": "none"}, "notes_on_the_results": {"notes": ["The valence bands are as high at the zone-boundary point k = (0.5, 0.5, 0.5), to within 0.01 eV.", "The conduction bands are as low at the zone-boundary point k = (0.5, 0, 0), to within 0.01 eV.", "Spin–orbit coupling doesn't change the gap in r²SCAN on this structure, and so is taken not to change HSE06's."], "on_the_method": {"known_error": "In our tests on 35 oxides of early transition metals to which it gave over 4 eV, HSE06's gap was always wider than the measured one, mostly an edge of absorption, by 1.0 eV on average."}}, "run_times": {"this_property": ["HSE06 single point with band energies (54 atoms, 18 k-points, bands at 7 k-points): 45 s on 32 vCPUs (AMD EPYC).", "r²SCAN+SOC single point with band energies (54 atoms, 18 k-points, with a search for the band edges over many further k-points): 37 s on 16 vCPUs (AMD EPYC).", "Together these used 34 vCPU-minutes.", "Of these, the runs added for a study of the band edges with spin–orbit coupling (methods run: r²SCAN+SOC) used 9.9 vCPU-minutes.", "A calculation may also rest on runs that weren't added for it."]}}